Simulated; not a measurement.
{"formula": "C17H14O2", "space_group": "Cc", "property": "electric field gradients and quadrupole couplings", "method": {"name": "r²SCAN+rVV10", "program": "dft", "known_error": "In our tests on 74 crystals, 83 quadrupole couplings of various elements lay typically 10% from the measured ones, and within 25% four times in five, though small ones can be far off."}, "notes": ["The gradients are for atoms at rest. Vzz is the tensor's principal value of largest size. A coupling is the size of eQVzz/h, for the isotope's tabulated quadrupole moment Q (Stone, IAEA, INDC(NDS)-0833, 2021). A site's number counts its element's sites in the structure's order.", "Our tests had no ²H. Where water or a CH₃, NH₃ or NH₄ group turns, a measured coupling is an average, and can be far smaller.", "The remaining notes are on the crystal's structure and ground state.", "In a crystal of molecules, the gap in r²SCAN+rVV10 was typically 35 to 45% narrower than by G₀W₀ in our tests."], "values": {"sites": {"C1": {"Vzz_1e21_V_per_m2": 2.37, "asymmetry": 0.53}, "C2": {"Vzz_1e21_V_per_m2": -3.93, "asymmetry": 0.68}, "C3": {"Vzz_1e21_V_per_m2": 0.98, "asymmetry": 0.3}, "C4": {"Vzz_1e21_V_per_m2": 4.17, "asymmetry": 0.46}, "C5": {"Vzz_1e21_V_per_m2": 2.62, "asymmetry": 0.35}, "C6": {"Vzz_1e21_V_per_m2": 3.25, "asymmetry": 0.08}, "C7": {"Vzz_1e21_V_per_m2": 3.52, "asymmetry": 0.1}, "C8": {"Vzz_1e21_V_per_m2": 2.99, "asymmetry": 0.06}, "C9": {"Vzz_1e21_V_per_m2": 2.87, "asymmetry": 0.21}, "C10": {"Vzz_1e21_V_per_m2": 3.09, "asymmetry": 0.18}, "C11": {"Vzz_1e21_V_per_m2": 2.91, "asymmetry": 0.17}, "C12": {"Vzz_1e21_V_per_m2": 3.01, "asymmetry": 0.2}, "C13": {"Vzz_1e21_V_per_m2": 3.07, "asymmetry": 0.13}, "C14": {"Vzz_1e21_V_per_m2": 3.23, "asymmetry": 0.04}, "C15": {"Vzz_1e21_V_per_m2": 2.81, "asymmetry": 0.25}, "C16": {"Vzz_1e21_V_per_m2": 3.16, "asymmetry": 0.11}, "C17": {"Vzz_1e21_V_per_m2": 3.6, "asymmetry": 0.33}, "H1": {"Vzz_1e21_V_per_m2": 2.83, "asymmetry": 0.08, "isotope": "2H", "quadrupole_coupling_size_MHz": 0.196, "highest_NQR_line_MHz": 0.151}, "H2": {"Vzz_1e21_V_per_m2": 1.86, "asymmetry": 0.25, "isotope": "2H", "quadrupole_coupling_size_MHz": 0.129, "highest_NQR_line_MHz": 0.105}, "H3": {"Vzz_1e21_V_per_m2": 2.92, "asymmetry": 0.13, "isotope": "2H", "quadrupole_coupling_size_MHz": 0.202, "highest_NQR_line_MHz": 0.158}, "H4": {"Vzz_1e21_V_per_m2": 2.88, "asymmetry": 0.07, "isotope": "2H", "quadrupole_coupling_size_MHz": 0.199, "highest_NQR_line_MHz": 0.153}, "H5": {"Vzz_1e21_V_per_m2": 2.84, "asymmetry": 0.03, "isotope": "2H", "quadrupole_coupling_size_MHz": 0.196, "highest_NQR_line_MHz": 0.149}, "H6": {"Vzz_1e21_V_per_m2": 2.85, "asymmetry": 0.06, "isotope": "2H", "quadrupole_coupling_size_MHz": 0.197, "highest_NQR_line_MHz": 0.151}, "H7": {"Vzz_1e21_V_per_m2": 2.89, "asymmetry": 0.05, "isotope": "2H", "quadrupole_coupling_size_MHz": 0.2, "highest_NQR_line_MHz": 0.153}, "H8": {"Vzz_1e21_V_per_m2": 2.88, "asymmetry": 0.05, "isotope": "2H", "quadrupole_coupling_size_MHz": 0.199, "highest_NQR_line_MHz": 0.152}, "H9": {"Vzz_1e21_V_per_m2": 2.89, "asymmetry": 0.06, "isotope": "2H", "quadrupole_coupling_size_MHz": 0.199, "highest_NQR_line_MHz": 0.152}, "H10": {"Vzz_1e21_V_per_m2": 2.89, "asymmetry": 0.05, "isotope": "2H", "quadrupole_coupling_size_MHz": 0.2, "highest_NQR_line_MHz": 0.152}, "H11": {"Vzz_1e21_V_per_m2": 2.82, "asymmetry": 0.07, "isotope": "2H", "quadrupole_coupling_size_MHz": 0.195, "highest_NQR_line_MHz": 0.15}, "H12": {"Vzz_1e21_V_per_m2": 2.86, "asymmetry": 0.05, "isotope": "2H", "quadrupole_coupling_size_MHz": 0.197, "highest_NQR_line_MHz": 0.151}, "H13": {"Vzz_1e21_V_per_m2": 2.79, "asymmetry": 0.05, "isotope": "2H", "quadrupole_coupling_size_MHz": 0.193, "highest_NQR_line_MHz": 0.147}, "H14": {"Vzz_1e21_V_per_m2": 2.82, "asymmetry": 0.07, "isotope": "2H", "quadrupole_coupling_size_MHz": 0.195, "highest_NQR_line_MHz": 0.149}, "O1": {"Vzz_1e21_V_per_m2": 12.3, "asymmetry": 0.24, "Vzz_axis": "at 57° to the line to its nearest atom, an H", "isotope": "17O", "quadrupole_coupling_size_MHz": 7.63, "highest_NQR_line_MHz": 2.26}, "O2": {"Vzz_1e21_V_per_m2": -13.7, "asymmetry": 0.36, "Vzz_axis": "at 86° to its shortest bond (to C)", "isotope": "17O", "quadrupole_coupling_size_MHz": 8.46, "highest_NQR_line_MHz": 2.48}}}, "structure": {"cell": {"a": 29.754, "b": 5.649, "c": 7.197, "beta": 92.69}, "sites": [["C", "4a", 0, 0.0042, 0], ["C", "4a", 0.0341, 0.1836, 0.9886], ["C", "4a", 0.0777, 0.1444, 0.0573], ["C", "4a", 0.1099, 0.3305, 0.0565], ["C", "4a", 0.157, 0.2896, 0.126], ["C", "4a", 0.1707, 0.0832, 0.2198], ["C", "4a", 0.1888, 0.4655, 0.094], ["C", "4a", 0.2154, 0.0542, 0.2812], ["C", "4a", 0.2334, 0.4351, 0.1535], ["C", "4a", 0.2468, 0.2298, 0.2476], ["C", "4a", 0.3389, 0.3109, 0.9334], ["C", "4a", 0.3447, 0.0918, 0.0195], ["C", "4a", 0.3759, 0.4537, 0.9055], ["C", "4a", 0.3877, 0.0153, 0.0749], ["C", "4a", 0.4195, 0.3806, 0.9639], ["C", "4a", 0.4248, 0.1566, 0.0467], ["C", "4a", 0.4567, 0.4577, 0.4439], ["H", "4a", 0.011, 0.1614, 0.5633], ["H", "4a", 0.0512, 0.4901, 0.928], ["H", "4a", 0.0863, 0.03, 0.6092], ["H", "4a", 0.1467, 0.055, 0.7473], ["H", "4a", 0.1779, 0.3757, 0.5206], ["H", "4a", 0.2254, 0.1053, 0.8561], ["H", "4a", 0.2577, 0.4278, 0.6258], ["H", "4a", 0.2817, 0.2068, 0.2941], ["H", "4a", 0.3054, 0.3707, 0.8893], ["H", "4a", 0.3158, -0.019, 0.0448], ["H", "4a", 0.3716, 0.3752, 0.3385], ["H", "4a", 0.3923, 0.155, 0.6421], ["H", "4a", 0.4482, 0.2869, 0.3829], ["H", "4a", 0.458, 0.0934, 0.0906], ["O", "4a", 0.0223, 0.3902, 0.9137], ["O", "4a", 0.0993, 0.4668, 0.4939]], "relaxed_in": "r²SCAN+rVV10", "starting_structure": "a measured one from the Crystallography Open Database"}, "ground_state": {"method": "r²SCAN+rVV10", "program": "dft", "energy_above_hull_meV_per_atom": 186, "magnetic_order": "none"}, "notes_on_the_results": {"notes": ["By Löwdin's projections, O1's p orbital along the axis of Vzz holds 1.37 electrons, and the two across it 1.73 each on average; O2's p orbital along the axis of Vzz holds 1.80 electrons, and the two across it 1.49 each on average. These counts move charge from anions to cations, so they compare only between sites with like neighbours, and to about 0.03 electron. In our tests such counts followed large changes of a gradient, but not always those of about 10%.", "The remaining notes are on the crystal's structure and ground state.", "Its volume ends 6% smaller than in the measured structure from which it began. The calculation leaves out thermal and zero-point expansion."]}, "run_times": {"this_property": ["r²SCAN+rVV10 single point with electric field gradients (66 atoms, 64 k-points): 18 s on 16 vCPUs (AMD EPYC).", "r²SCAN+rVV10 single point (66 atoms, 64 k-points): 63 s on 16 vCPUs (Intel Xeon).", "Together these used 22 vCPU-minutes."]}}